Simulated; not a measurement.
{"formula": "CsMgVO4", "space_group": "P2_1/m", "property": "effective masses", "method": {"name": "r²SCAN without spin–orbit coupling or phonons, as the bare bands' conductivity masses, averaged over each edge's carriers at 300 K", "program": "The DFT code and BoltzTraP2 26.3.1"}, "notes": ["A carrier's mass is the harmonic mean over directions.", "The distance to the next band is the least at one k-point, among the states within 0.1 eV of the edge.", "Values are capped at 50 mₑ. A heavier mass is only rough, and the interpolation's noise can make it far too light.", "Coordinates of k are in the reciprocal axes of the conventional cell.", "The remaining notes are on the crystal's structure and ground state.", "In a chromate or an alkali metal's vanadate, the gap in r²SCAN can be too wide, as four were by 15 to 23% in our tests."], "caution": "Some of these results are doubtful; see the notes after them.", "structure": {"cell": {"a": 5.307, "b": 5.515, "c": 9.74, "beta": 86.72}, "sites": [["Cs", "2e", 0.2089, 0.25, 0.1648], ["Mg", "2e", 0.8715, 0.25, 0.5243], ["V", "2e", 0.2789, 0.25, 0.695], ["O", "2e", 0.199, 0.25, 0.862], ["O", "2e", 0.5987, 0.25, 0.666], ["O", "4f", 0.1319, 0.0109, 0.6147]], "relaxed_in": "r²SCAN", "starting_structure": "a calculated one from the Alexandria database"}, "values": {"electron_mass_mₑ": 5.0, "electron_masses_by_direction_mₑ": {"along b": 2.3, "at 2° from a": 7.5, "at 2° from the normal to the ab plane": 41}, "electron_density_of_states_mass_mₑ": 5.3, "effective_density_of_conduction_states_at_300_K_per_cm3": 3e+20, "conduction_bottom_at": "zone-boundary point k = (0.5, 0, 0.5)", "distance_to_the_next_conduction_band_eV": 0.17, "hole_mass_mₑ": 3.5, "hole_masses_by_direction_mₑ": {"along b": 1.3, "normal to the ab plane": 16, "along a": "over 50"}, "hole_density_of_states_mass_mₑ": 8.4, "effective_density_of_valence_states_at_300_K_per_cm3": 6.1e+20, "valence_top_at": "Γ", "distance_to_the_next_valence_band_eV": 0.03}, "ground_state": {"method": "r²SCAN", "program": "dft", "energy_above_hull_meV_per_atom": 35, "magnetic_order": "none"}, "notes_on_the_results": {"notes": ["Holes, whose edge lies at Γ: 1.26 mₑ along b, 16.1 normal to the ab plane and 290 along a, with a harmonic mean of 3.50. Their density-of-states mass, with all bands and valleys, is 8.38 mₑ. At the edge's own wavevector, the next band lies 0.21 eV lower. Among the states within 0.1 eV of the edge, that vertical distance falls to about 0.03 eV.", "HSE06 puts the valence top at zone-boundary point k = (0.5, 0, 0), so the holes' masses may differ from these.", "The remaining notes are on the crystal's structure and ground state.", "The crystal lies 35 meV per atom above another structure of this formula, one from our own calculations in space group P6_3."], "on_the_method": {"known_error": "We have no test on bands as narrow as its electrons' and holes', whose masses depend strongly on the functional, and whose real carriers often hop as small polarons."}}, "run_times": {"this_property": ["r²SCAN single point with band energies, 5 runs (14 atoms, 36 k-points): from 8 s (bands at 57 k-points) to 19 s (bands at 320 k-points) on 16 vCPUs (Intel Xeon), summing to 73 s.", "BoltzTraP2, band interpolation and Boltzmann transport (14 atoms, 10 bands, 566 irreducible k-points): 7 s on 4 vCPUs (AMD EPYC).", "Together these used 20 vCPU-minutes."]}}